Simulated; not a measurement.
{"formula": "Y4Ga5Si2", "space_group": "P2/m", "property": "relaxed structure and formation energy", "method": {"name": "r²SCAN", "program": "dft", "known_error": "On alloys and other crystals with few anions or none in our tests, it missed measured formation enthalpies by 0.05 eV per atom and volumes by 1.5% on average. Its competing phases and elements may have used any of our builds. Put on one zero, their energies agreed within 0.13 meV per atom in nine of ten, but about one magnetic run in fifty ended in another state."}, "notes": ["A learned potential took the relaxation's first steps, and DFT finished it. No distortion of lower symmetry was looked for, except any that an order of spins or orbitals brings, so the crystal may be unstable against one.", "The hull is built from a list of measured and predicted phases of these elements, in the same method. Most of those were relaxed by a learned potential and then loosely by DFT, which in a few left the potential's cell as it was.", "In our tests the cohesive energies of 22 transition metals missed by 0.4 eV per atom on average, and a compound carries its elements' errors in proportion.", "The states at the Fermi level are averaged over about 0.1 eV.", "A label such as Y1 counts that element's sites, in the structure's order.", "The formation energy is relative to hcp Y (ferromagnetic in r²SCAN, unlike the real metal; the moments lower that metal by about 40 meV per Y atom), α-Ga and diamond Si.", "Our list of phases has no other structure of this formula, so none was compared."], "values": {"formation_energy_eV_per_atom": -0.713, "energy_above_hull_meV_per_atom": 76, "cohesive_energy_eV_per_atom": 4.35, "band_gap_eV": 0.0, "states_at_fermi_level_per_eV_per_atom": 0.47, "unenhanced_sommerfeld_coefficient_mJ_per_K2_per_mol_of_atoms": 1.11, "density_g_per_cm3": 5.46, "volume_Å3_per_atom": 21.01, "magnetic_order": "none", "dimensions_of_bonding": 3, "is_polar": false, "nearest_neighbours_Å": {"Si–Si": 2.32, "Ga–Si": 2.44, "Ga–Ga": 2.57, "Y–Si": 2.98, "Y–Ga": 3.0}, "neighbours": {"Y1": "6 Ga (2 at 3.06, 2 at 3.11 and 2 at 3.28 Å) and 4 Si (2 at 3.07 and 2 at 3.10 Å)", "Y2": "2 Si at 2.98 Å and 8 Ga (2 at 3.00, 4 at 3.07 and 2 at 3.20 Å)", "Ga1": "4 Ga (2 at 2.74 and 2 at 2.76 Å) and 4 Y at 3.07 Å", "Ga2": "1 Si at 2.48 Å, 2 Ga at 2.58 and 2.76 Å and 6 Y (2 at 3.06, 2 at 3.07 and 2 at 3.28 Å)", "Ga3": "1 Si at 2.44 Å, 2 Ga at 2.57 and 2.74 Å and 6 Y (2 at 3.00, 2 at 3.11 and 2 at 3.20 Å)", "Si": "1 Si at 2.32 Å, 2 Ga at 2.44 and 2.48 Å and 6 Y (2 at 2.98, 2 at 3.07 and 2 at 3.10 Å)"}, "shortest_distances_of_other_pairs_Å": {"Y–Y": 3.72}, "lowest_mixture_of_other_formulas": [{"formula": "Y2Ga3Si", "space_group": "Pmm2", "share_of_atoms": 0.545, "formation_energy_eV_per_atom": -0.76, "structure_is_from": "Alexandria"}, {"formula": "YGa2", "space_group": "P6/mmm", "share_of_atoms": 0.273, "formation_energy_eV_per_atom": -0.773, "structure_is_from": "the Materials Project"}, {"formula": "YSi", "space_group": "Cmcm", "share_of_atoms": 0.182, "formation_energy_eV_per_atom": -0.9, "structure_is_from": "the Materials Project"}], "energy_above_that_mixture_meV_per_atom": 76}, "structure": {"cell": {"a": 6.894, "b": 4.251, "c": 7.885, "beta": 89.66}, "sites": [["Y", "2m", 0.2538, 0, 0.6127], ["Y", "2m", 0.2791, 0, 0.1368], ["Ga", "1b", 0, 0.5, 0], ["Ga", "2n", 0.0614, 0.5, 0.3453], ["Ga", "2n", 0.3735, 0.5, 0.8808], ["Si", "2n", 0.419, 0.5, 0.3715]], "relaxed_in": "r²SCAN", "before_relaxation": {"source": "a calculated one from the Alexandria database", "space_group": "P2/m", "cell": {"a": 6.958, "b": 4.246, "c": 7.929, "beta": 90.69}, "sites": [["Y", "2m", 0.2568, 0, 0.6082], ["Y", "2m", 0.2797, 0, 0.1364], ["Ga", "1b", 0, 0.5, 0], ["Ga", "2n", 0.0549, 0.5, 0.3425], ["Ga", "2n", 0.3728, 0.5, 0.8783], ["Si", "2n", 0.4175, 0.5, 0.3708]]}}, "notes_on_the_results": {"notes": ["No lower state came from starting with parallel or opposed spins."]}, "run_times": {"relaxation_and_ground_state": ["The learned potential PET-MAD, first guess at the structure, which DFT may not use (11 atoms): 12 s on 4 vCPUs (AMD EPYC).", "r²SCAN single point, 3 runs (11 atoms): from 14 s (48 k-points, spin-polarised) to 16 s (150 k-points, light settings) on 4 vCPUs (AMD EPYC), summing to 44 s.", "r²SCAN single point, 9 runs: from 6 s (11 atoms, 144 k-points, spin-polarised, light settings) to 13 s (22 atoms, 72 k-points, spin-polarised, light settings) on 16 vCPUs (AMD EPYC), summing to 93 s.", "r²SCAN relaxation, 2 runs (11 atoms): 11 s (168 k-points, 5 steps) and 18 s (400 k-points, 4 steps) on 16 vCPUs (AMD EPYC).", "r²SCAN single point with band energies (11 atoms, 200 k-points, bands at 288 k-points): 15 s on 16 vCPUs (AMD EPYC).", "Together these used 40 vCPU-minutes."]}}